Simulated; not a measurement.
{"material": "amorphous Sc₀.₇Si₀.₃O₁N₀.₄₃ on GaN", "family": "amorphous insulators on GaN and silicon carbide", "design": {"channel": "GaN", "host": "Sc", "guest": "Si", "share": 0.3, "nitrogen": 0.3}, "what": "one periodic stack of amorphous Sc₀.₇Si₀.₃O₁N₀.₄₃ and GaN(0001), with two interfaces", "formula": "Ga120Sc35H18N143O57Si15", "method": "Quenched from the melt with the learned potential PET-MAD, and partly relaxed in r²SCAN with the channel's inner planes held. The barriers use this stack's line-up, HSE06 edges for the channel, and dielectric-dependent PBE0 edges for the vibrating glass. The channel is two mirrored halves, whose backs are capped with hydrogen and face each other across a gap.", "check_against_measurements": {"summary": "Barriers for holes were compared with 18 photoemission values from three groups, mostly of simple oxides on GaN. A change of insulator within one group's values was 0.63 eV off, against 1.03 eV for predicting no change, but among the metal oxides alone it was hardly better than predicting no change. Barriers for electrons failed the same check (1.6 eV off, no better than no change), and oxynitrides, the interface's own dipole and the other properties are unchecked.", "properties": {"barrier for holes": {"bar": "missed, with an error in a change of 0.63 eV, where 0.5 was allowed and predicting no change gives 1.03", "least_change_taken_as_resolved": "0.65 eV"}}, "failed": {"barrier for electrons": "an error in a change of 1.63 eV, against a bar of 0.50 and 1.60 for predicting no change"}}, "known_limit": "Against 12 measured cases on GaN and SiC, ten of this method's conduction edges were within about 0.8 eV, as often high as low. MgO's was about 3 eV too low, and that of an oxide of Al and Ti 1.5 eV too high. So a change in the barrier for electrons between insulators was no better than predicting none.", "caveats": ["By our own rule, a cell is partly crystallised if its cations' strongest Bragg peak is over half a perfect crystal's. Glassy ones have 0.15 to 0.4 of it, and some lie between.", "The hybrid's gaps of these glasses can miss those of real films by about 2 eV either way. Silica's is 9.9 eV against a measured 8.9 (Afanas'ev and Stesmans, 2000), and MgO's barriers on GaN are 2.3 eV for holes and 0.1 for electrons, against a measured 1.2 and 2.8 (Supardan and colleagues, 2019)."], "quench_ps": 13.8, "partly_crystallised": false, "strongest_bragg_peak_of_the_cations": 0.252, "barriers_ev": {"electrons": 2.033, "holes": -0.341}, "r2scan_gap_at_one_k_point_ev": 0.836, "largest_force_left_ev_angstrom": 0.087, "structure_from_learned_potential": {"lattice_angstrom": [[9.567, 5.524, 0.0], [-9.567, 5.524, 0.0], [0.0, 0.0, 46.978]], "sites_fractional": [["Ga", 0.0018, 0.5093, 0.5994], ["Ga", 0.1651, 0.8323, 0.5971], ["Ga", 0.0091, 0.0042, 0.5986], ["Ga", 0.1674, 0.3395, 0.5952], ["Ga", 0.3377, 0.6742, 0.6014], ["Ga", 0.3408, 0.1774, 0.5953], ["Ga", 0.5047, 0.5054, 0.5955], ["Ga", 0.6701, 0.8423, 0.5973], ["Ga", 0.5006, 0.0086, 0.5972], ["Ga", 0.6726, 0.3384, 0.5947], ["Ga", 0.8356, 0.6703, 0.5975], ["Ga", 0.8421, 0.175, 0.5957], ["N", 0.1714, 0.6702, 0.5844], ["N", 0.3323, 0.0026, 0.5841], ["N", 0.1705, 0.1732, 0.5836], ["N", 0.3361, 0.5065, 0.5842], ["N", 0.5021, 0.8413, 0.5847], ["N", 0.5064, 0.341, 0.5814], ["N", 0.671, 0.6757, 0.5838], ["N", 0.8425, 0.0074, 0.5841], ["N", 0.671, 0.1676, 0.5834], ["N", 0.8392, 0.5081, 0.5828], ["N", 0.0015, 0.8359, 0.5836], ["N", 0.0026, 0.3423, 0.583], ["Ga", 0.1675, 0.6665, 0.5428], ["Ga", 0.3329, 0.9996, 0.542], ["Ga", 0.1666, 0.1671, 0.5418], ["Ga", 0.3339, 0.5018, 0.5423], ["Ga", 0.4995, 0.8336, 0.5427], ["Ga", 0.5009, 0.3346, 0.5409], ["Ga", 0.6679, 0.6681, 0.542], ["Ga", 0.8348, 0.0008, 0.5422], ["Ga", 0.667, 0.1662, 0.5416], ["Ga", 0.8352, 0.5018, 0.5418], ["Ga", 0.0, 0.8334, 0.542], ["Ga", 0.0002, 0.3352, 0.5416], ["N", 0.0, 0.5, 0.5283], ["N", 0.1667, 0.8333, 0.5283], ["N", 0.0, 0.0, 0.5283], ["N", 0.1667, 0.3333, 0.5283], ["N", 0.3333, 0.6667, 0.5283], ["N", 0.3333, 0.1667, 0.5283], ["N", 0.5, 0.5, 0.5283], ["N", 0.6667, 0.8333, 0.5283], ["N", 0.5, 0.0, 0.5283], ["N", 0.6667, 0.3333, 0.5283], ["N", 0.8333, 0.6667, 0.5283], ["N", 0.8333, 0.1667, 0.5283], ["Ga", 0.0, 0.5, 0.4867], ["Ga", 0.1667, 0.8333, 0.4867], ["Ga", 0.0, 0.0, 0.4867], ["Ga", 0.1667, 0.3333, 0.4867], ["Ga", 0.3333, 0.6667, 0.4867], ["Ga", 0.3333, 0.1667, 0.4867], ["Ga", 0.5, 0.5, 0.4867], ["Ga", 0.6667, 0.8333, 0.4867], ["Ga", 0.5, 0.0, 0.4867], ["Ga", 0.6667, 0.3333, 0.4867], ["Ga", 0.8333, 0.6667, 0.4867], ["Ga", 0.8333, 0.1667, 0.4867], ["N", 0.1667, 0.6667, 0.4731], ["N", 0.3333, 1.0, 0.4731], ["N", 0.1667, 0.1667, 0.4731], ["N", 0.3333, 0.5, 0.4731], ["N", 0.5, 0.8333, 0.4731], ["N", 0.5, 0.3333, 0.4731], ["N", 0.6667, 0.6667, 0.4731], ["N", 0.8333, 1.0, 0.4731], ["N", 0.6667, 0.1667, 0.4731], ["N", 0.8333, 0.5, 0.4731], ["N", 0.0, 0.8333, 0.4731], ["N", 1.0, 0.3333, 0.4731], ["Ga", 0.1667, 0.6667, 0.4314], ["Ga", 0.3333, 1.0, 0.4314], ["Ga", 0.1667, 0.1667, 0.4314], ["Ga", 0.3333, 0.5, 0.4314], ["Ga", 0.5, 0.8333, 0.4314], ["Ga", 0.5, 0.3333, 0.4314], ["Ga", 0.6667, 0.6667, 0.4314], ["Ga", 0.8333, 1.0, 0.4314], ["Ga", 0.6667, 0.1667, 0.4314], ["Ga", 0.8333, 0.5, 0.4314], ["Ga", 0.0, 0.8333, 0.4314], ["Ga", 1.0, 0.3333, 0.4314], ["N", 0.0, 0.5, 0.4178], ["N", 0.1667, 0.8333, 0.4178], ["N", 0.0, 0.0, 0.4178], ["N", 0.1667, 0.3333, 0.4178], ["N", 0.3333, 0.6667, 0.4178], ["N", 0.3333, 0.1667, 0.4178], ["N", 0.5, 0.5, 0.4178], ["N", 0.6667, 0.8333, 0.4178], ["N", 0.5, 0.0, 0.4178], ["N", 0.6667, 0.3333, 0.4178], ["N", 0.8333, 0.6667, 0.4178], ["N", 0.8333, 0.1667, 0.4178], ["Ga", 0.0, 0.5, 0.3761], ["Ga", 0.1667, 0.8333, 0.3761], ["Ga", 0.0, 0.0, 0.3761], ["Ga", 0.1667, 0.3333, 0.3761], ["Ga", 0.3333, 0.6667, 0.3761], ["Ga", 0.3333, 0.1667, 0.3761], ["Ga", 0.5, 0.5, 0.3761], ["Ga", 0.6667, 0.8333, 0.3761], ["Ga", 0.5, 0.0, 0.3761], ["Ga", 0.6667, 0.3333, 0.3761], ["Ga", 0.8333, 0.6667, 0.3761], ["Ga", 0.8333, 0.1667, 0.3761], ["N", 0.1667, 0.6667, 0.3625], ["N", 0.3333, 1.0, 0.3625], ["N", 0.1667, 0.1667, 0.3625], ["N", 0.3333, 0.5, 0.3625], ["N", 0.5, 0.8333, 0.3625], ["N", 0.5, 0.3333, 0.3625], ["N", 0.6667, 0.6667, 0.3625], ["N", 0.8333, 1.0, 0.3625], ["N", 0.6667, 0.1667, 0.3625], ["N", 0.8333, 0.5, 0.3625], ["N", 0.0, 0.8333, 0.3625], ["N", 1.0, 0.3333, 0.3625], ["H", 0.3333, 1.0, 0.3408], ["H", 0.1667, 0.1667, 0.3408], ["H", 0.3333, 0.5, 0.3408], ["H", 0.5, 0.8333, 0.3408], ["H", 0.6667, 0.6667, 0.3408], ["H", 0.6667, 0.1667, 0.3408], ["H", 0.8333, 0.5, 0.3408], ["H", 0.0, 0.8333, 0.3408], ["H", 1.0, 0.3333, 0.3408], ["Ga", 0.9942, 0.4941, 0.9998], ["Ga", 0.1544, 0.8434, 0.9976], ["Ga", 0.0074, 0.9863, 0.9995], ["Ga", 0.163, 0.3292, 0.0018], ["Ga", 0.3293, 0.6635, 0.007], ["Ga", 0.3299, 0.1683, 0.9968], ["Ga", 0.495, 0.4942, 0.0024], ["Ga", 0.6666, 0.8203, 0.0019], ["Ga", 0.5088, 0.9984, 0.9976], ["Ga", 0.6589, 0.3234, 0.9993], ["Ga", 0.8221, 0.6518, 0.0009], ["Ga", 0.8342, 0.1558, 0.0003], ["N", 0.1625, 0.6704, 0.0104], ["N", 0.3373, 0.0007, 0.0097], ["N", 0.1648, 0.1627, 0.0132], ["N", 0.3272, 0.4963, 0.0155], ["N", 0.5003, 0.8292, 0.013], ["N", 0.4947, 0.3258, 0.0137], ["N", 0.6604, 0.656, 0.0161], ["N", 0.8357, 0.9884, 0.0133], ["N", 0.6696, 0.1625, 0.0135], ["N", 0.8271, 0.4881, 0.0138], ["N", 0.9866, 0.8155, 0.0167], ["N", 0.998, 0.33, 0.0137], ["Ga", 0.1637, 0.6676, 0.0552], ["Ga", 0.3343, 0.0008, 0.0537], ["Ga", 0.1667, 0.1655, 0.0552], ["Ga", 0.333, 0.4983, 0.0569], ["Ga", 0.502, 0.8351, 0.0559], ["Ga", 0.4994, 0.3314, 0.0552], ["Ga", 0.6669, 0.6656, 0.0565], ["Ga", 0.8347, 0.9986, 0.0551], ["Ga", 0.6675, 0.1669, 0.055], ["Ga", 0.832, 0.4986, 0.0553], ["Ga", 0.998, 0.8312, 0.0565], ["Ga", 0.9994, 0.3328, 0.0554], ["N", 0.0, 0.5, 0.0689], ["N", 0.1667, 0.8333, 0.0689], ["N", 0.0, 0.0, 0.0689], ["N", 0.1667, 0.3333, 0.0689], ["N", 0.3333, 0.6667, 0.0689], ["N", 0.3333, 0.1667, 0.0689], ["N", 0.5, 0.5, 0.0689], ["N", 0.6667, 0.8333, 0.0689], ["N", 0.5, 0.0, 0.0689], ["N", 0.6667, 0.3333, 0.0689], ["N", 0.8333, 0.6667, 0.0689], ["N", 0.8333, 0.1667, 0.0689], ["Ga", 0.0, 0.5, 0.1106], ["Ga", 0.1667, 0.8333, 0.1106], ["Ga", 0.0, 0.0, 0.1106], ["Ga", 0.1667, 0.3333, 0.1106], ["Ga", 0.3333, 0.6667, 0.1106], ["Ga", 0.3333, 0.1667, 0.1106], ["Ga", 0.5, 0.5, 0.1106], ["Ga", 0.6667, 0.8333, 0.1106], ["Ga", 0.5, 0.0, 0.1106], ["Ga", 0.6667, 0.3333, 0.1106], ["Ga", 0.8333, 0.6667, 0.1106], ["Ga", 0.8333, 0.1667, 0.1106], ["N", 0.1667, 0.6667, 0.1242], ["N", 0.3333, 1.0, 0.1242], ["N", 0.1667, 0.1667, 0.1242], ["N", 0.3333, 0.5, 0.1242], ["N", 0.5, 0.8333, 0.1242], ["N", 0.5, 0.3333, 0.1242], ["N", 0.6667, 0.6667, 0.1242], ["N", 0.8333, 1.0, 0.1242], ["N", 0.6667, 0.1667, 0.1242], ["N", 0.8333, 0.5, 0.1242], ["N", 0.0, 0.8333, 0.1242], ["N", 1.0, 0.3333, 0.1242], ["Ga", 0.1667, 0.6667, 0.1659], ["Ga", 0.3333, 1.0, 0.1659], ["Ga", 0.1667, 0.1667, 0.1659], ["Ga", 0.3333, 0.5, 0.1659], ["Ga", 0.5, 0.8333, 0.1659], ["Ga", 0.5, 0.3333, 0.1659], ["Ga", 0.6667, 0.6667, 0.1659], ["Ga", 0.8333, 1.0, 0.1659], ["Ga", 0.6667, 0.1667, 0.1659], ["Ga", 0.8333, 0.5, 0.1659], ["Ga", 0.0, 0.8333, 0.1659], ["Ga", 1.0, 0.3333, 0.1659], ["N", 0.0, 0.5, 0.1795], ["N", 0.1667, 0.8333, 0.1795], ["N", 0.0, 0.0, 0.1795], ["N", 0.1667, 0.3333, 0.1795], ["N", 0.3333, 0.6667, 0.1795], ["N", 0.3333, 0.1667, 0.1795], ["N", 0.5, 0.5, 0.1795], ["N", 0.6667, 0.8333, 0.1795], ["N", 0.5, 0.0, 0.1795], ["N", 0.6667, 0.3333, 0.1795], ["N", 0.8333, 0.6667, 0.1795], ["N", 0.8333, 0.1667, 0.1795], ["Ga", 0.0, 0.5, 0.2211], ["Ga", 0.1667, 0.8333, 0.2211], ["Ga", 0.0, 0.0, 0.2211], ["Ga", 0.1667, 0.3333, 0.2211], ["Ga", 0.3333, 0.6667, 0.2211], ["Ga", 0.3333, 0.1667, 0.2211], ["Ga", 0.5, 0.5, 0.2211], ["Ga", 0.6667, 0.8333, 0.2211], ["Ga", 0.5, 0.0, 0.2211], ["Ga", 0.6667, 0.3333, 0.2211], ["Ga", 0.8333, 0.6667, 0.2211], ["Ga", 0.8333, 0.1667, 0.2211], ["N", 0.1667, 0.6667, 0.2348], ["N", 0.3333, 1.0, 0.2348], ["N", 0.1667, 0.1667, 0.2348], ["N", 0.3333, 0.5, 0.2348], ["N", 0.5, 0.8333, 0.2348], ["N", 0.5, 0.3333, 0.2348], ["N", 0.6667, 0.6667, 0.2348], ["N", 0.8333, 1.0, 0.2348], ["N", 0.6667, 0.1667, 0.2348], ["N", 0.8333, 0.5, 0.2348], ["N", 0.0, 0.8333, 0.2348], ["N", 1.0, 0.3333, 0.2348], ["H", 0.3333, 1.0, 0.2565], ["H", 0.1667, 0.1667, 0.2565], ["H", 0.3333, 0.5, 0.2565], ["H", 0.5, 0.8333, 0.2565], ["H", 0.6667, 0.6667, 0.2565], ["H", 0.6667, 0.1667, 0.2565], ["H", 0.8333, 0.5, 0.2565], ["H", 0.0, 0.8333, 0.2565], ["H", 1.0, 0.3333, 0.2565], ["N", 0.9977, 0.5009, 0.6398], ["Si", 0.5149, 0.1552, 0.8618], ["N", 0.0303, 0.9962, 0.6388], ["Sc", 0.1895, 0.9023, 0.7124], ["O", 0.051, 0.8077, 0.7961], ["O", 0.671, 0.7058, 0.692], ["O", 0.1109, 0.4901, 0.7351], ["O", 0.1829, 0.3163, 0.8033], ["Sc", 0.575, 0.1404, 0.9316], ["O", 0.3755, 0.2038, 0.6333], ["O", 0.8777, 0.6745, 0.7507], ["O", 0.4837, 0.2635, 0.8811], ["Sc", 0.9327, 0.6838, 0.8792], ["O", 0.5217, 0.5854, 0.8568], ["Sc", 0.7161, 0.6138, 0.7256], ["Si", 0.8248, 0.0448, 0.7642], ["O", 0.5385, 0.9378, 0.6881], ["Si", 0.4377, 0.1372, 0.6555], ["N", 0.3022, 0.3087, 0.7453], ["O", 0.8437, 0.489, 0.8957], ["O", 0.1164, 0.4788, 0.8433], ["N", 0.5671, 0.2107, 0.8286], ["O", 0.6946, 0.8803, 0.6362], ["O", 0.331, 0.4071, 0.9142], ["O", 0.8327, 0.7792, 0.8687], ["Sc", 0.184, 0.1787, 0.7768], ["N", 0.8292, 0.9975, 0.6854], ["Sc", 0.9208, 0.8148, 0.9418], ["O", 0.1857, 0.3545, 0.9616], ["O", 0.3302, 0.4127, 0.6912], ["O", 0.1494, 0.7512, 0.7492], ["Sc", 0.3577, 0.2355, 0.7066], ["O", 0.9732, 0.4695, 0.9603], ["O", 0.8826, 0.951, 0.9244], ["O", 0.882, 0.335, 0.7871], ["N", 0.742, 0.8837, 0.7466], ["N", 0.2862, 0.0168, 0.6732], ["Sc", 0.1663, 0.3412, 0.7183], ["Sc", 0.5245, 0.7477, 0.7667], ["N", 0.8496, 0.0745, 0.7993], ["Sc", 0.6897, 0.143, 0.7996], ["O", 0.3235, 0.2173, 0.9562], ["O", 0.8749, 0.1356, 0.9631], ["Sc", 0.3419, 0.8265, 0.6646], ["Si", 0.6321, 0.6218, 0.9475], ["Si", 0.4682, 0.2169, 0.8015], ["O", 0.6778, 0.3345, 0.6327], ["Sc", 0.2165, 0.4555, 0.882], ["O", 0.51, 0.5078, 0.6351], ["Sc", 0.6919, 0.0332, 0.6578], ["Si", 0.1873, 0.6474, 0.8507], ["N", 0.6394, 0.6194, 0.912], ["Sc", 0.8207, 0.8215, 0.661], ["O", 0.0265, 0.329, 0.6824], ["Sc", 0.3843, 0.4617, 0.821], ["O", 0.0294, 0.3378, 0.8994], ["O", 0.0755, 0.94, 0.7474], ["Si", 0.4718, 0.4085, 0.7569], ["Sc", 0.9574, 0.993, 0.7209], ["O", 0.4993, 0.0385, 0.6391], ["O", 0.0758, 0.705, 0.851], ["Sc", 0.0197, 0.1422, 0.6651], ["O", 0.8114, 0.1976, 0.844], ["Sc", 0.6442, 0.8563, 0.7073], ["Si", 0.208, 0.6616, 0.7292], ["Sc", 0.2655, 0.1558, 0.865], ["O", 0.5421, 0.1754, 0.7758], ["Sc", 0.4984, 0.4543, 0.8871], ["O", 0.8255, 0.6598, 0.6378], ["O", 0.3538, 0.0145, 0.8611], ["Sc", 0.8057, 0.4565, 0.9395], ["Sc", 0.3482, 0.5036, 0.6541], ["N", 0.4688, 0.3692, 0.793], ["Sc", 0.9033, 0.3177, 0.7462], ["O", 0.5802, 0.0125, 0.9609], ["O", 0.5434, 0.5809, 0.7541], ["N", 0.0947, 0.9315, 0.9675], ["N", 0.3519, 0.6806, 0.6413], ["Si", 0.6673, 0.3627, 0.7044], ["Sc", 0.9663, 0.9734, 0.8834], ["N", 0.6223, 0.1194, 0.8825], ["O", 0.527, 0.9127, 0.7926], ["Sc", 0.9817, 0.6371, 0.6701], ["O", 0.2974, 0.0997, 0.8045], ["O", 0.568, 0.8553, 0.9094], ["Sc", 0.9862, 0.2754, 0.8133], ["O", 0.717, 0.1069, 0.7553], ["N", 0.5711, 0.3819, 0.7315], ["N", 0.0077, 0.8422, 0.685], ["O", 0.8041, 0.0071, 0.8768], ["O", 0.3772, 0.9931, 0.9217], ["Si", 0.6994, 0.0463, 0.8606], ["Sc", 0.6547, 0.4681, 0.6531], ["Si", 0.0085, 0.3648, 0.6495], ["O", 0.8773, 0.202, 0.638], ["O", 0.1655, 0.1148, 0.9008], ["N", 0.4781, 0.5024, 0.963], ["O", 0.1456, 0.3467, 0.6362], ["Sc", 0.716, 0.9572, 0.9383], ["O", 0.296, 0.7664, 0.8262], ["Sc", 0.6463, 0.7645, 0.8787], ["O", 0.6695, 0.7834, 0.9622], ["Si", 0.1223, 0.9326, 0.6569], ["Si", 0.0283, 0.7853, 0.7628], ["N", 0.7832, 0.5201, 0.6914], ["Si", 0.3325, 0.3705, 0.9476], ["Sc", 0.8462, 0.3145, 0.8839], ["O", 0.0964, 0.9952, 0.8492], ["O", 0.1297, 0.1458, 0.6993], ["O", 0.358, 0.071, 0.7287], ["N", 0.7821, 0.6193, 0.9608], ["Sc", 0.2191, 0.022, 0.93], ["O", 0.3724, 0.718, 0.7393], ["N", 0.5611, 0.8898, 0.8498], ["Sc", 0.552, 0.1244, 0.7368], ["O", 0.7388, 0.2776, 0.7182], ["O", 0.7924, 0.263, 0.9249], ["Sc", 0.9879, 0.3085, 0.9414], ["O", 0.1456, 0.8156, 0.6377], ["Si", 0.4637, 0.8128, 0.8203], ["Sc", 0.4192, 0.8751, 0.8895], ["O", 0.2973, 0.35, 0.858], ["N", 0.1912, 0.7184, 0.6963], ["O", 0.6327, 0.3056, 0.9596], ["N", 0.9835, 0.1679, 0.7465], ["N", 0.2746, 0.6664, 0.8815], ["O", 0.0391, 0.8285, 0.9091], ["N", 0.5343, 0.2592, 0.6811], ["Sc", 0.1813, 0.9027, 0.8267], ["O", 0.4492, 0.6655, 0.8072]]}, "structure_after_r2scan": {"lattice_angstrom": [[9.567, 5.524, 0.0], [-9.567, 5.524, 0.0], [0.0, 0.0, 46.978]], "sites_fractional": [["Ga", 0.0021, 0.5088, 0.5995], ["Ga", 0.1652, 0.8322, 0.5971], ["Ga", 0.0091, 0.0037, 0.5989], ["Ga", 0.1672, 0.3386, 0.5953], ["Ga", 0.3379, 0.6745, 0.6012], ["Ga", 0.3412, 0.1768, 0.5953], ["Ga", 0.5043, 0.5046, 0.5957], ["Ga", 0.6708, 0.8415, 0.5974], ["Ga", 0.5007, 0.0085, 0.5975], ["Ga", 0.673, 0.3389, 0.5948], ["Ga", 0.8352, 0.6692, 0.5978], ["Ga", 0.8418, 0.1744, 0.596], ["N", 0.1712, 0.6703, 0.5843], ["N", 0.3326, 0.0025, 0.584], ["N", 0.1709, 0.1729, 0.5836], ["N", 0.3359, 0.5059, 0.5842], ["N", 0.5033, 0.8419, 0.5847], ["N", 0.5066, 0.3409, 0.5814], ["N", 0.6708, 0.6747, 0.5838], ["N", 0.8429, 0.0074, 0.5841], ["N", 0.6711, 0.1678, 0.5835], ["N", 0.8397, 0.508, 0.5827], ["N", 0.0012, 0.8353, 0.5837], ["N", 0.0025, 0.3415, 0.583], ["Ga", 0.1674, 0.6665, 0.5429], ["Ga", 0.3329, 0.9995, 0.5421], ["Ga", 0.1666, 0.167, 0.5421], ["Ga", 0.3338, 0.5016, 0.5424], ["Ga", 0.4997, 0.8339, 0.5429], ["Ga", 0.5009, 0.3346, 0.541], ["Ga", 0.6679, 0.668, 0.5422], ["Ga", 0.835, 0.0009, 0.5425], ["Ga", 0.667, 0.1661, 0.5419], ["Ga", 0.8353, 0.5019, 0.5419], ["Ga", 0.9999, 0.8333, 0.5423], ["Ga", 0.0001, 0.3351, 0.5418], ["N", 0.0, 0.5, 0.5283], ["N", 0.1667, 0.8333, 0.5283], ["N", 0.0, 0.0, 0.5283], ["N", 0.1667, 0.3333, 0.5283], ["N", 0.3333, 0.6667, 0.5283], ["N", 0.3333, 0.1667, 0.5283], ["N", 0.5, 0.5, 0.5283], ["N", 0.6667, 0.8333, 0.5283], ["N", 0.5, 0.0, 0.5283], ["N", 0.6667, 0.3333, 0.5283], ["N", 0.8333, 0.6667, 0.5283], ["N", 0.8333, 0.1667, 0.5283], ["Ga", 0.0, 0.5, 0.4867], ["Ga", 0.1667, 0.8333, 0.4867], ["Ga", 0.0, 0.0, 0.4867], ["Ga", 0.1667, 0.3333, 0.4867], ["Ga", 0.3333, 0.6667, 0.4867], ["Ga", 0.3333, 0.1667, 0.4867], ["Ga", 0.5, 0.5, 0.4867], ["Ga", 0.6667, 0.8333, 0.4867], ["Ga", 0.5, 0.0, 0.4867], ["Ga", 0.6667, 0.3333, 0.4867], ["Ga", 0.8333, 0.6667, 0.4867], ["Ga", 0.8333, 0.1667, 0.4867], ["N", 0.1667, 0.6667, 0.4731], ["N", 0.3333, 1.0, 0.4731], ["N", 0.1667, 0.1667, 0.4731], ["N", 0.3333, 0.5, 0.4731], ["N", 0.5, 0.8333, 0.4731], ["N", 0.5, 0.3333, 0.4731], ["N", 0.6667, 0.6667, 0.4731], ["N", 0.8333, 1.0, 0.4731], ["N", 0.6667, 0.1667, 0.4731], ["N", 0.8333, 0.5, 0.4731], ["N", 0.0, 0.8333, 0.4731], ["N", 1.0, 0.3333, 0.4731], ["Ga", 0.1667, 0.6667, 0.4314], ["Ga", 0.3333, 1.0, 0.4314], ["Ga", 0.1667, 0.1667, 0.4314], ["Ga", 0.3333, 0.5, 0.4314], ["Ga", 0.5, 0.8333, 0.4314], ["Ga", 0.5, 0.3333, 0.4314], ["Ga", 0.6667, 0.6667, 0.4314], ["Ga", 0.8333, 1.0, 0.4314], ["Ga", 0.6667, 0.1667, 0.4314], ["Ga", 0.8333, 0.5, 0.4314], ["Ga", 0.0, 0.8333, 0.4314], ["Ga", 1.0, 0.3333, 0.4314], ["N", 0.0, 0.5, 0.4178], ["N", 0.1667, 0.8333, 0.4178], ["N", 0.0, 0.0, 0.4178], ["N", 0.1667, 0.3333, 0.4178], ["N", 0.3333, 0.6667, 0.4178], ["N", 0.3333, 0.1667, 0.4178], ["N", 0.5, 0.5, 0.4178], ["N", 0.6667, 0.8333, 0.4178], ["N", 0.5, 0.0, 0.4178], ["N", 0.6667, 0.3333, 0.4178], ["N", 0.8333, 0.6667, 0.4178], ["N", 0.8333, 0.1667, 0.4178], ["Ga", 0.0, 0.5, 0.3761], ["Ga", 0.1667, 0.8333, 0.3761], ["Ga", 0.0, 0.0, 0.3761], ["Ga", 0.1667, 0.3333, 0.3761], ["Ga", 0.3333, 0.6667, 0.3761], ["Ga", 0.3333, 0.1667, 0.3761], ["Ga", 0.5, 0.5, 0.3761], ["Ga", 0.6667, 0.8333, 0.3761], ["Ga", 0.5, 0.0, 0.3761], ["Ga", 0.6667, 0.3333, 0.3761], ["Ga", 0.8333, 0.6667, 0.3761], ["Ga", 0.8333, 0.1667, 0.3761], ["N", 0.1667, 0.6667, 0.3625], ["N", 0.3333, 1.0, 0.3625], ["N", 0.1667, 0.1667, 0.3625], ["N", 0.3333, 0.5, 0.3625], ["N", 0.5, 0.8333, 0.3625], ["N", 0.5, 0.3333, 0.3625], ["N", 0.6667, 0.6667, 0.3625], ["N", 0.8333, 1.0, 0.3625], ["N", 0.6667, 0.1667, 0.3625], ["N", 0.8333, 0.5, 0.3625], ["N", 0.0, 0.8333, 0.3625], ["N", 1.0, 0.3333, 0.3625], ["H", 0.3333, 1.0, 0.3408], ["H", 0.1667, 0.1667, 0.3408], ["H", 0.3333, 0.5, 0.3408], ["H", 0.5, 0.8333, 0.3408], ["H", 0.6667, 0.6667, 0.3408], ["H", 0.6667, 0.1667, 0.3408], ["H", 0.8333, 0.5, 0.3408], ["H", 0.0, 0.8333, 0.3408], ["H", 1.0, 0.3333, 0.3408], ["Ga", 0.9929, 0.4945, 0.9995], ["Ga", 0.1533, 0.8444, 0.9972], ["Ga", 0.007, 0.9872, 0.999], ["Ga", 0.1618, 0.3295, 0.0015], ["Ga", 0.3291, 0.6639, 0.0063], ["Ga", 0.329, 0.1694, 0.9963], ["Ga", 0.4944, 0.4953, 0.0021], ["Ga", 0.6665, 0.8212, 0.0011], ["Ga", 0.5085, 0.9993, 0.9972], ["Ga", 0.6577, 0.324, 0.9992], ["Ga", 0.8212, 0.6522, 0.0006], ["Ga", 0.833, 0.1564, 0.9999], ["N", 0.1621, 0.6708, 0.0105], ["N", 0.3369, 0.0019, 0.0097], ["N", 0.1642, 0.1633, 0.0132], ["N", 0.3261, 0.4965, 0.0155], ["N", 0.5002, 0.8298, 0.0129], ["N", 0.4938, 0.3267, 0.0137], ["N", 0.6597, 0.6572, 0.0159], ["N", 0.8351, 0.9891, 0.0131], ["N", 0.6689, 0.1632, 0.0135], ["N", 0.8262, 0.4887, 0.0138], ["N", 0.9859, 0.8165, 0.0166], ["N", 0.9971, 0.3305, 0.0137], ["Ga", 0.1636, 0.6678, 0.0548], ["Ga", 0.3345, 0.0012, 0.0534], ["Ga", 0.1667, 0.1656, 0.0549], ["Ga", 0.3328, 0.4984, 0.0567], ["Ga", 0.502, 0.8352, 0.0555], ["Ga", 0.4992, 0.3315, 0.055], ["Ga", 0.6669, 0.6659, 0.0562], ["Ga", 0.8347, 0.9986, 0.0548], ["Ga", 0.6675, 0.1671, 0.0548], ["Ga", 0.8318, 0.4987, 0.055], ["Ga", 0.9977, 0.8313, 0.0563], ["Ga", 0.9993, 0.3328, 0.0551], ["N", 0.0, 0.5, 0.0689], ["N", 0.1667, 0.8333, 0.0689], ["N", 0.0, 0.0, 0.0689], ["N", 0.1667, 0.3333, 0.0689], ["N", 0.3333, 0.6667, 0.0689], ["N", 0.3333, 0.1667, 0.0689], ["N", 0.5, 0.5, 0.0689], ["N", 0.6667, 0.8333, 0.0689], ["N", 0.5, 0.0, 0.0689], ["N", 0.6667, 0.3333, 0.0689], ["N", 0.8333, 0.6667, 0.0689], ["N", 0.8333, 0.1667, 0.0689], ["Ga", 0.0, 0.5, 0.1106], ["Ga", 0.1667, 0.8333, 0.1106], ["Ga", 0.0, 0.0, 0.1106], ["Ga", 0.1667, 0.3333, 0.1106], ["Ga", 0.3333, 0.6667, 0.1106], ["Ga", 0.3333, 0.1667, 0.1106], ["Ga", 0.5, 0.5, 0.1106], ["Ga", 0.6667, 0.8333, 0.1106], ["Ga", 0.5, 0.0, 0.1106], ["Ga", 0.6667, 0.3333, 0.1106], ["Ga", 0.8333, 0.6667, 0.1106], ["Ga", 0.8333, 0.1667, 0.1106], ["N", 0.1667, 0.6667, 0.1242], ["N", 0.3333, 1.0, 0.1242], ["N", 0.1667, 0.1667, 0.1242], ["N", 0.3333, 0.5, 0.1242], ["N", 0.5, 0.8333, 0.1242], ["N", 0.5, 0.3333, 0.1242], ["N", 0.6667, 0.6667, 0.1242], ["N", 0.8333, 1.0, 0.1242], ["N", 0.6667, 0.1667, 0.1242], ["N", 0.8333, 0.5, 0.1242], ["N", 0.0, 0.8333, 0.1242], ["N", 1.0, 0.3333, 0.1242], ["Ga", 0.1667, 0.6667, 0.1659], ["Ga", 0.3333, 1.0, 0.1659], ["Ga", 0.1667, 0.1667, 0.1659], ["Ga", 0.3333, 0.5, 0.1659], ["Ga", 0.5, 0.8333, 0.1659], ["Ga", 0.5, 0.3333, 0.1659], ["Ga", 0.6667, 0.6667, 0.1659], ["Ga", 0.8333, 1.0, 0.1659], ["Ga", 0.6667, 0.1667, 0.1659], ["Ga", 0.8333, 0.5, 0.1659], ["Ga", 0.0, 0.8333, 0.1659], ["Ga", 1.0, 0.3333, 0.1659], ["N", 0.0, 0.5, 0.1795], ["N", 0.1667, 0.8333, 0.1795], ["N", 0.0, 0.0, 0.1795], ["N", 0.1667, 0.3333, 0.1795], ["N", 0.3333, 0.6667, 0.1795], ["N", 0.3333, 0.1667, 0.1795], ["N", 0.5, 0.5, 0.1795], ["N", 0.6667, 0.8333, 0.1795], ["N", 0.5, 0.0, 0.1795], ["N", 0.6667, 0.3333, 0.1795], ["N", 0.8333, 0.6667, 0.1795], ["N", 0.8333, 0.1667, 0.1795], ["Ga", 0.0, 0.5, 0.2211], ["Ga", 0.1667, 0.8333, 0.2211], ["Ga", 0.0, 0.0, 0.2211], ["Ga", 0.1667, 0.3333, 0.2211], ["Ga", 0.3333, 0.6667, 0.2211], ["Ga", 0.3333, 0.1667, 0.2211], ["Ga", 0.5, 0.5, 0.2211], ["Ga", 0.6667, 0.8333, 0.2211], ["Ga", 0.5, 0.0, 0.2211], ["Ga", 0.6667, 0.3333, 0.2211], ["Ga", 0.8333, 0.6667, 0.2211], ["Ga", 0.8333, 0.1667, 0.2211], ["N", 0.1667, 0.6667, 0.2348], ["N", 0.3333, 1.0, 0.2348], ["N", 0.1667, 0.1667, 0.2348], ["N", 0.3333, 0.5, 0.2348], ["N", 0.5, 0.8333, 0.2348], ["N", 0.5, 0.3333, 0.2348], ["N", 0.6667, 0.6667, 0.2348], ["N", 0.8333, 1.0, 0.2348], ["N", 0.6667, 0.1667, 0.2348], ["N", 0.8333, 0.5, 0.2348], ["N", 0.0, 0.8333, 0.2348], ["N", 1.0, 0.3333, 0.2348], ["H", 0.3333, 1.0, 0.2565], ["H", 0.1667, 0.1667, 0.2565], ["H", 0.3333, 0.5, 0.2565], ["H", 0.5, 0.8333, 0.2565], ["H", 0.6667, 0.6667, 0.2565], ["H", 0.6667, 0.1667, 0.2565], ["H", 0.8333, 0.5, 0.2565], ["H", 0.0, 0.8333, 0.2565], ["H", 1.0, 0.3333, 0.2565], ["N", 0.998, 0.5003, 0.6398], ["Si", 0.5111, 0.1555, 0.8633], ["N", 0.0314, 0.9964, 0.6389], ["Sc", 0.1887, 0.9006, 0.7128], ["O", 0.0542, 0.8098, 0.7963], ["O", 0.6759, 0.7072, 0.693], ["O", 0.1103, 0.4896, 0.7354], ["O", 0.1807, 0.3207, 0.804], ["Sc", 0.5707, 0.1417, 0.9315], ["O", 0.3769, 0.2034, 0.6331], ["O", 0.8782, 0.6686, 0.7518], ["O", 0.4784, 0.261, 0.8832], ["Sc", 0.9274, 0.6855, 0.8791], ["O", 0.5193, 0.5851, 0.8574], ["Sc", 0.7183, 0.6121, 0.7262], ["Si", 0.8235, 0.0484, 0.7657], ["O", 0.5371, 0.9287, 0.6869], ["Si", 0.4371, 0.1369, 0.6558], ["N", 0.3023, 0.3093, 0.7458], ["O", 0.8439, 0.4918, 0.896], ["O", 0.1137, 0.4808, 0.8439], ["N", 0.5652, 0.2168, 0.8306], ["O", 0.6983, 0.879, 0.6359], ["O", 0.3287, 0.4088, 0.9144], ["O", 0.8296, 0.7837, 0.8688], ["Sc", 0.1829, 0.1842, 0.7778], ["N", 0.8297, 0.9978, 0.6858], ["Sc", 0.9179, 0.8156, 0.9417], ["O", 0.1833, 0.3558, 0.9617], ["O", 0.327, 0.4095, 0.6911], ["O", 0.1503, 0.7497, 0.7496], ["Sc", 0.3557, 0.2338, 0.7068], ["O", 0.9715, 0.4717, 0.9603], ["O", 0.8858, 0.9561, 0.9251], ["O", 0.881, 0.3403, 0.7881], ["N", 0.7412, 0.8892, 0.7475], ["N", 0.2857, 0.0175, 0.6733], ["Sc", 0.1661, 0.3416, 0.7189], ["Sc", 0.5262, 0.7488, 0.7671], ["N", 0.847, 0.0798, 0.8009], ["Sc", 0.6883, 0.1466, 0.8011], ["O", 0.321, 0.2186, 0.9562], ["O", 0.8727, 0.1375, 0.9629], ["Sc", 0.3423, 0.8251, 0.6648], ["Si", 0.6311, 0.6223, 0.9474], ["Si", 0.4657, 0.2219, 0.8035], ["O", 0.6796, 0.3387, 0.6326], ["Sc", 0.2145, 0.4552, 0.882], ["O", 0.5067, 0.506, 0.6351], ["Sc", 0.6921, 0.0287, 0.6579], ["Si", 0.1852, 0.6488, 0.8513], ["N", 0.6405, 0.6196, 0.9121], ["Sc", 0.8225, 0.8196, 0.6618], ["O", 0.0261, 0.3279, 0.6824], ["Sc", 0.3811, 0.4638, 0.8209], ["O", 0.0266, 0.3401, 0.8996], ["O", 0.0727, 0.9348, 0.7472], ["Si", 0.4721, 0.4088, 0.7573], ["Sc", 0.9558, 0.9959, 0.7224], ["O", 0.4989, 0.0381, 0.639], ["O", 0.0738, 0.7061, 0.8518], ["Sc", 0.0212, 0.1421, 0.6659], ["O", 0.8075, 0.1996, 0.8452], ["Sc", 0.644, 0.8556, 0.7079], ["Si", 0.2085, 0.6609, 0.7297], ["Sc", 0.2622, 0.1559, 0.864], ["O", 0.5359, 0.1754, 0.7783], ["Sc", 0.496, 0.4539, 0.8874], ["O", 0.8228, 0.6581, 0.6378], ["O", 0.3508, 0.0138, 0.8618], ["Sc", 0.803, 0.4574, 0.9392], ["Sc", 0.3455, 0.5026, 0.6543], ["N", 0.4667, 0.3721, 0.7936], ["Sc", 0.9012, 0.3196, 0.7472], ["O", 0.5779, 0.0131, 0.9607], ["O", 0.5449, 0.5811, 0.7541], ["N", 0.0943, 0.9319, 0.9674], ["N", 0.3512, 0.6804, 0.6409], ["Si", 0.6662, 0.3608, 0.7046], ["Sc", 0.9645, 0.977, 0.8835], ["N", 0.6174, 0.1174, 0.8836], ["O", 0.5254, 0.9137, 0.7931], ["Sc", 0.9813, 0.6336, 0.6708], ["O", 0.2946, 0.1069, 0.8075], ["O", 0.5641, 0.8521, 0.9097], ["Sc", 0.9846, 0.2811, 0.8142], ["O", 0.7178, 0.1134, 0.757], ["N", 0.5699, 0.3773, 0.7323], ["N", 0.0084, 0.8384, 0.6845], ["O", 0.8006, 0.0115, 0.8789], ["O", 0.3732, 0.992, 0.9222], ["Si", 0.6963, 0.0474, 0.8616], ["Sc", 0.6515, 0.467, 0.6536], ["Si", 0.0069, 0.363, 0.6496], ["O", 0.876, 0.2002, 0.6379], ["O", 0.1637, 0.1169, 0.9002], ["N", 0.4759, 0.5046, 0.9629], ["O", 0.1449, 0.3458, 0.636], ["Sc", 0.7159, 0.96, 0.9371], ["O", 0.2943, 0.7665, 0.8269], ["Sc", 0.6425, 0.7645, 0.8784], ["O", 0.672, 0.7859, 0.9617], ["Si", 0.1228, 0.9316, 0.657], ["Si", 0.029, 0.783, 0.7631], ["N", 0.7822, 0.5188, 0.6918], ["Si", 0.3301, 0.3717, 0.9477], ["Sc", 0.8436, 0.3161, 0.8842], ["O", 0.0915, 0.9927, 0.8497], ["O", 0.1277, 0.1448, 0.7003], ["O", 0.3597, 0.0694, 0.7286], ["N", 0.7806, 0.6192, 0.9608], ["Sc", 0.2147, 0.0218, 0.9291], ["O", 0.3728, 0.716, 0.7396], ["N", 0.5609, 0.891, 0.8501], ["Sc", 0.5516, 0.1322, 0.7392], ["O", 0.7382, 0.2762, 0.7184], ["O", 0.7894, 0.2643, 0.9251], ["Sc", 0.9855, 0.3108, 0.9412], ["O", 0.1473, 0.8165, 0.6374], ["Si", 0.4624, 0.814, 0.8207], ["Sc", 0.4155, 0.874, 0.8902], ["O", 0.2959, 0.3511, 0.8581], ["N", 0.1917, 0.7168, 0.6967], ["O", 0.63, 0.3062, 0.9598], ["N", 0.9826, 0.1701, 0.7477], ["N", 0.2742, 0.6665, 0.8817], ["O", 0.0363, 0.8301, 0.909], ["N", 0.5341, 0.2602, 0.681], ["Sc", 0.1803, 0.9024, 0.8273], ["O", 0.4485, 0.6672, 0.8077]]}, "definitions": "The barrier for holes is the channel's valence edge less the insulator's, and that for electrons is the insulator's conduction edge less the channel's. By our own rule, the glass's valence edge passes over one filled level for every 20 anions, which in oxides usually puts it 0.2 to 0.7 eV under the highest, and with nitrogen can put it further. Its conduction edge passes over up to as many empty levels that are spread over fewer than ten atoms.", "run_times": ["r²SCAN and HSE06 on the channel's crystal (4 atoms): 11 s on 16 vCPUs (Intel Xeon).", "melt, quench and vibrations of the glass with PET-MAD, 6 runs (112 atoms): 2,162 to 3,816 s each on 4 vCPUs (AMD EPYC).", "r²SCAN relaxation of the glass in the DFT code, 6 runs (112 atoms): 128 to 988 s each on 16 vCPUs (AMD EPYC, Intel Xeon).", "levels of the glass in the DFT code, once with HSE06 and twice with dielectric-dependent PBE0, 6 runs (112 atoms): 221 to 437 s each on 16 vCPUs (AMD EPYC).", "melt and quench of the insulator on the channel with PET-MAD, 10 runs (298 atoms): 1,197 to 2,655 s each on 16 vCPUs (AMD EPYC, Intel Xeon).", "r²SCAN relaxation of the stack in the DFT code, 10 runs (388 atoms): 313 to 947 s each on 16 vCPUs (AMD EPYC, Intel Xeon)."]}